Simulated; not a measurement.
{"formula": "CoPdAu", "space_group": "P4/nmm", "property": "Bader charges", "method": {"name": "r²SCAN, with Bader's analysis of the density", "program": "our DFT code", "known_error": "In our tests on over 100 crystals, our DFT code's and VASP's mean charges of an element differed by 0.01 e in the median, and by about 0.3 e at most, in perchlorates, where our DFT code's match a calculation with all the electrons."}, "notes": ["A Bader charge is not an oxidation state: in a salt it's usually smaller, and in an alloy it also counts how the atoms share the space.", "Our own script averages the atoms' charges, and gives any maximum of the density on a bond between two like atoms of a non-metal or metalloid to those atoms.", "Electrons between the atoms, as in an electride, count as an atom's unless the density has a maximum there.", "The values leave out spin–orbit coupling.", "The remaining notes are on the crystal's structure and ground state.", "r²SCAN puts the magnetic metals Cr, Fe and Co too low in energy beside many of their compounds, so one that has been made can seem unstable, most of all where that element is among its competing phases.", "r²SCAN can give a metal moments that are too large, or that the real one lacks, and can choose the wrong order."], "caution": "The crystal's structure or ground state is in some doubt; see the notes after the results.", "values": {"mean_charges_e": {"Co": 0.27, "Pd": -0.2, "Au": -0.07}, "mean_basin_volumes_Å3": {"Co": 10.8, "Pd": 15.6, "Au": 17.6}}, "structure": {"origin_choice": 2, "cell": {"a": 2.909, "c": 10.386}, "sites": [["Co", "2c", 0.25, 0.25, 0.0574], ["Pd", "2c", 0.25, 0.25, 0.7879], ["Au", "2c", 0.25, 0.25, 0.4008]], "relaxed_in": "r²SCAN", "starting_structure": "a calculated one from the Alexandria database"}, "ground_state": {"method": "r²SCAN", "program": "our DFT code", "energy_above_hull_meV_per_atom": 53, "magnetic_order": "ferromagnetic", "kind_of_order_is_decided_in_this_method": false}, "notes_on_the_results": {"notes": ["The remaining notes are on the crystal's structure and ground state.", "The magnetic order is undecided, since the lowest states are too close to rank with confidence."]}, "run_times": {"this_property": ["Our DFT code, r²SCAN single point with Bader charges (6 atoms, 1,152 k-points, spin-polarised): 1.8 min on 4 vCPUs (AMD EPYC)."]}}